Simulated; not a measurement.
{"formula": "CdSnAs2", "space_group": "I-42d", "property": "relaxed structure and ground state", "method": {"name": "PBE0", "program": "dft", "in_general": "The crystal is relaxed with density functional theory in a plane-wave PAW code, using PBE0, a hybrid functional with a quarter of exact exchange, with spin. DFT starts from a learned potential's guess (PET-MAD or PET-OMat) where that lies near the starting structure, and from the starting structure too where the guess goes far. A few collinear magnetic orders are tried wherever a moment survives, and the relaxation keeps the starting symmetry unless such an order lowers it. All this is at 0 K, for perfectly ordered crystals, without zero-point energy, spin–orbit coupling, a Hubbard U or long-range dispersion forces. Here r²SCAN relaxes each crystal first and searches its magnetic orders. PBE0 then relaxes it again on a coarser k-mesh, and its energy is corrected to the usual mesh by the change that r²SCAN shows between the two. In HSE06, where we tested it, that leaves an error of about 2 meV per atom in an insulator, and up to 20 in a metal. Where both functionals give a crystal no moments and a gap of over 0.15 eV, and r²SCAN shows that the coarser mesh displaces its structure, that is corrected in the same way."}, "values": {"volume_Å3_per_atom": 28.3, "density_g_per_cm3": 5.59, "formation_energy_eV_per_atom": -0.191, "band_gap_eV": 0.76, "least_direct_gap_eV": 0.76, "magnetic_order": "none"}, "structure": {"cell": {"a": 6.14, "c": 12.011}, "sites": [["Cd", "4a", 0, 0, 0], ["Sn", "4b", 0, 0, 0.5], ["As", "8d", 0.256, 0.25, 0.125]], "relaxed_in": "PBE0", "starting_structure": "a calculated one from the Materials Project", "before_relaxation": {"space_group": "I-42d", "cell": {"a": 6.146, "c": 12.042}, "sites": [["Cd", "4a", 0, 0, 0], ["Sn", "4b", 0, 0, 0.5], ["As", "8d", 0.2546, 0.25, 0.125]]}}, "notes_on_the_results": {"notes": ["Relaxed CdSnAs₂: space group I-42d, 8 atoms in the primitive cell, 28.30 Å³ per atom, 5.59 g/cm³", "Neighbours: Cd has 4 As at 2.66 Å [CdAs₄ tetrahedron]. Sn has 4 As at 2.62 Å [SnAs₄ tetrahedron]. As has 2 Sn at 2.62 Å and 2 Cd at 2.66 Å.", "Formation energy: −0.191 eV per atom, from hcp Cd (space group P6_3/mmc), grey Sn (space group Fd-3m) and grey As (space group R-3m).", "Magnetism: no moments.", "r²SCAN had relaxed the crystal to 28.37 Å³ per atom.", "Band gap (PBE0): 0.76 eV, direct, at Γ. On this structure r²SCAN has no gap."]}, "run_times": {"this_calculation": ["r²SCAN single point, 6 runs (8 atoms): from 8 s (75 k-points) to 25 s (392 k-points) on 4 vCPUs (Intel Xeon), summing to 91 s.", "r²SCAN relaxation (8 atoms, 200 k-points, 4 steps): 23 s on 4 vCPUs (Intel Xeon).", "PBE0 relaxation (8 atoms, 75 k-points, 4 steps): 62 s on 16 vCPUs (AMD EPYC).", "r²SCAN single point with band energies, 2 runs (8 atoms, 200 k-points): 10 s (bands at 112 k-points) and 16 s (bands at 302 k-points) on 16 vCPUs (AMD EPYC).", "r²SCAN single point with band energies, 3 runs (8 atoms, 200 k-points): from 10 s (bands at 13 k-points) to 14 s (bands at 3 k-points) on 4 vCPUs (Intel Xeon), summing to 35 s.", "PBE0 single point (8 atoms, 75 k-points): 23 s on 16 vCPUs (AMD EPYC).", "PBE0 single point with band energies, 2 runs (8 atoms, 75 k-points): 34 s (bands at 1 k-point) and 72 s (bands at 3 k-points) on 16 vCPUs (AMD EPYC).", "Together these used 68 vCPU-minutes."]}}